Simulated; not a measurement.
{"formula": "PtH2Br4", "space_group": "P-1", "property": "orbital make-up of the electronic states", "method": {"name": "r²SCAN+rVV10, with Löwdin's projections of the states", "program": "our DFT code", "known_error": "In our tests on 61 crystals, our DFT code and VASP agreed within 0.05 eV on a centre and 1 point on a share nine times in ten, but another choice of orbitals often changes a share by 10 to 60% of itself, and typically moves a centre by 0.1 eV, or by 0.3 for an early metal's d and 0.7 for a metal's p."}, "notes": ["Our DFT code projects the states on free atoms' orbitals, made orthogonal by Löwdin's method, and our own script averages over energy, so counts and shares are approximate.", "A shell's centre is the mean energy of the middle 80% of its filled states, over all its element's atoms, and its marks are the means around their 10% and 90% points. Its count includes its share of the bonds, so a formally empty shell has one too.", "Energies are from the valence-band top, and states are counted down to −12 eV, or −17 for Br 4p. A shell may have gaps between its marks, so its centre is a mean and needn't be a level. Weight in a distant band can pull a mark far out, and the centre too.", "The shares of the highest filled and the lowest empty state are means over any states that are degenerate with them. Those within 0.3 eV can differ, since a flatter band nearby can outweigh that state.", "The rest of the states lies in shells that aren't named, such as most elements' outer s, or in no orbital, as between the atoms. Most metals' empty p shells aren't projected on, so their neighbours' counts and shares take in part of that weight.", "These states are calculated without spin–orbit coupling, which would split Br 4p and Pt 5d.", "The remaining notes are on the crystal's structure and ground state.", "In our tests on compounds of Rh, Ir, Pd, Pt or Au with oxygen or a halogen, the gap in r²SCAN+rVV10 was typically 30 to 50% narrower than HSE06's, which may itself be too wide.", "With spin–orbit coupling a gap in r²SCAN+rVV10 is usually too narrow, so it needn't be nearer the real one than the gap without."], "caution": "The crystal's structure or ground state is in some doubt; see the notes after the results.", "values": {"filled_shells": {"Pt 5d": {"electrons_per_atom": 8.8, "centre_eV": -1.73, "lower_mark_eV": -4.6, "upper_mark_eV": -0.3}, "H 1s": {"electrons_per_atom": 0.6, "centre_eV": -6.03, "lower_mark_eV": -6.5, "upper_mark_eV": -3.3}, "Br 4p": {"electrons_per_atom": 5.2, "centre_eV": -2.81, "lower_mark_eV": -5.7, "upper_mark_eV": -0.7}}, "shares_within_0.3_eV_of_the_valence_band_top_percent": {"Pt 5d": 55, "Br 4p": 42, "the rest": 3}, "shares_within_0.3_eV_of_the_conduction_band_bottom_percent": {"Br 4p": 47, "Pt 5d": 46, "the rest": 7}, "shares_of_the_highest_filled_state_percent": {"Pt 5d": 54, "Br 4p": 41, "the rest": 5}, "shares_of_the_lowest_empty_state_percent": {"Pt 5d": 48, "Br 4p": 44, "the rest": 8}}, "structure": {"cell": {"a": 4.242, "b": 5.67, "c": 7.76, "alpha": 61.88, "beta": 82.21, "gamma": 90.08}, "sites": [["Pt", "1a", 0, 0, 0], ["H", "2i", 0.0139, 0.3438, 0.2384], ["Br", "2i", 0.2095, 0.9447, 0.7141], ["Br", "2i", 0.2471, 0.5992, 0.2148]], "relaxed_in": "r²SCAN+rVV10", "starting_structure": "a calculated one from the Alexandria database"}, "ground_state": {"method": "r²SCAN+rVV10", "program": "our DFT code", "energy_above_hull_meV_per_atom": 65, "magnetic_order": "none"}, "notes_on_the_results": {"notes": ["The remaining notes are on the crystal's structure and ground state.", "The crystal's relaxation moved far from the starting structure."]}, "run_times": {"this_property": ["Our DFT code, r²SCAN+rVV10 single point with density of states (7 atoms, 120 k-points, 1,040-point k-mesh for the density of states): 20 s on 16 vCPUs (Intel Xeon)."]}}